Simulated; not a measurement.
{"formula": "CH7N3O4S", "space_group": "P2_1/c", "property": "relaxed structure and formation energy", "method": {"name": "r²SCAN+rVV10", "program": "dft", "known_error": "On molecular and organic crystals with hydrogen in our tests, none with a Hubbard U, it put 14 formation energies 0.1 eV per atom below their measured enthalpies, and made volumes 5% too small, on average. Its competing phases and elements may have used any of our builds. Put on one zero, their energies agreed within 0.13 meV per atom in nine of ten, but about one magnetic run in fifty ended in another state."}, "notes": ["The hull is built from a list of measured and predicted phases of these elements, in the same method. Most of those were relaxed by a learned potential and then loosely by DFT, which in a few left the potential's cell as it was.", "The formation energy leaves out zero-point energy, which matters with so much hydrogen, and in our tests those of compounds rich in N–H bonds lay 0.06 to 0.19 eV per atom below their measured enthalpies.", "The cohesive energy is relative to free atoms, and not to free molecules.", "The groups are judged by their atoms' distances, and leave out bonds to metals.", "A label such as H1 counts that element's sites, in the structure's order.", "The formation energy is relative to graphite, H₂ molecules, O₂ molecules, N₂ molecules and orthorhombic S₈.", "Our list of phases has no other structure of this formula, so none was compared.", "In a crystal of molecules, the gap in r²SCAN+rVV10 was typically 35 to 45% narrower than by G₀W₀ in our tests."], "values": {"formation_energy_eV_per_atom": -0.786, "energy_above_hull_meV_per_atom": 40, "cohesive_energy_eV_per_atom": 4.09, "band_gap_eV": 6.14, "gap_is_direct": true, "least_direct_gap_eV": 6.14, "density_g_per_cm3": 1.88, "volume_Å3_per_atom": 8.68, "magnetic_order": "none", "covalent_groups_of_non_metals_per_formula_unit": {"CH6N3": 1, "HSO4": 1}, "dimensions_of_bonding": 0, "is_polar": false, "nearest_neighbours_Å": {"H–N": 1.01, "H–O": 1.01, "C–N": 1.33, "O–S": 1.45}, "neighbours": {"C": "3 N (2 at 1.33 and 1 at 1.34 Å)", "H1, H3, H4, H5 and H6": "1 N at 1.01 Å, facing 1 O at 2.02 to 2.17 Å (N–H···O 130 to 153°)", "H2": "1 N at 1.01 Å, facing 1 O at 1.98 Å (N–H···O 145°)", "H7": "1 O at 1.01 Å, facing 1 O at 1.56 Å (O–H···O 175°)", "O1, O2 and O4": "1 S at 1.45 to 1.48 Å", "O3": "1 H at 1.01 Å and 1 S at 1.57 Å", "N1, N2 and N3": "2 H at 1.01 Å (118 to 121° apart) and 1 C at 1.33 to 1.34 Å", "S": "4 O (2 at 1.45, 1 at 1.48 and 1 at 1.57 Å)"}, "lowest_mixture_of_other_formulas": [{"formula": "(NH4)2SO4", "space_group": "Pna2_1", "share_of_atoms": 0.703, "formation_energy_eV_per_atom": -0.92, "structure_is_from": "the Materials Project"}, {"formula": "C3H3O3N3", "space_group": "C2/c", "share_of_atoms": 0.25, "formation_energy_eV_per_atom": -0.711, "structure_is_from": "the Materials Project"}, {"formula": "N2", "space_group": "P4_2/mnm", "share_of_atoms": 0.031, "formation_energy_eV_per_atom": -0.047, "structure_is_from": "the Materials Project"}, {"formula": "S", "share_of_atoms": 0.016}], "energy_above_that_mixture_meV_per_atom": 40}, "measured": ["Measured at an unlisted temperature: a = 8.121 Å, b = 5.025 Å, c = 16.620 Å and β = 118.14° (Dera et al., Polish Journal of Chemistry 74, 1637, 2000; COD 1525894). The relaxed volume is 7.2% smaller. In the measured cell, the relaxed fractional coordinates put every atom but H within 0.18 Å of its measured place, and every H within 0.34 Å. A measured place of H is often rough, above all where it was found with X-rays, which hardly see H and put it too near the atom that it is bonded to.", "Measured: volume 9.35 Å³/atom (diffraction)."], "structure": {"cell": {"a": 8.076, "b": 4.838, "c": 16.404, "beta": 119.97}, "sites": [["C", "4e", 0.1564, 0.0621, 0.3796], ["H", "4e", -0.0145, 0.1077, 0.82], ["H", "4e", 0.0724, 0.5513, 0.1007], ["H", "4e", 0.0948, 0.7185, 0.9517], ["H", "4e", 0.1933, 0.114, 0.813], ["H", "4e", 0.3696, 0.7181, 0.9451], ["H", "4e", 0.4018, 0.48, 0.8744], ["H", "4e", 0.3974, 0.1273, 0.7045], ["O", "4e", 0.22, 0.601, 0.6427], ["O", "4e", 0.3225, 0.5196, 0.5272], ["O", "4e", 0.3673, 0.1671, 0.6378], ["O", "4e", 0.4423, 0.0912, 0.8083], ["N", "4e", 0.0491, 0.5456, 0.9119], ["N", "4e", 0.0957, 0.2164, 0.8232], ["N", "4e", 0.3193, 0.5594, 0.8988], ["S", "4e", 0.3641, 0.4891, 0.6235]], "relaxed_in": "r²SCAN+rVV10", "before_relaxation": {"source": "a measured one from the Crystallography Open Database", "space_group": "P2_1/c", "cell": {"a": 8.121, "b": 5.025, "c": 16.62, "beta": 118.14}, "sites": [["C", "4e", 0.1593, 0.0507, 0.3809], ["H", "4e", 0.005, 0.1578, 0.8152], ["H", "4e", 0.0555, 0.53, 0.1018], ["H", "4e", 0.0792, 0.691, 0.9433], ["H", "4e", 0.179, 0.1766, 0.8065], ["H", "4e", 0.3484, 0.7132, 0.9332], ["H", "4e", 0.3911, 0.5068, 0.8814], ["H", "4e", 0.406, 0.165, 0.7], ["O", "4e", 0.2204, 0.6088, 0.6469], ["O", "4e", 0.3199, 0.5315, 0.5318], ["O", "4e", 0.3679, 0.1996, 0.6409], ["O", "4e", 0.4558, 0.1123, 0.8121], ["N", "4e", 0.0482, 0.5482, 0.911], ["N", "4e", 0.1086, 0.2365, 0.8281], ["N", "4e", 0.318, 0.5705, 0.9008], ["S", "4e", 0.3592, 0.5067, 0.6253]]}}, "notes_on_the_results": {"notes": ["DFT reaches this structure both by itself and after a learned potential has taken the relaxation's first steps. No distortion of lower symmetry was looked for, except any that an order of spins or orbitals brings, so the crystal may be unstable against one.", "Its volume ends 7% smaller than in the measured structure from which it began. The calculation leaves out thermal and zero-point expansion.", "The strongest bonds, judged by their lengths, form separate CH₆N₃ and HSO₄ groups, and the shortest contact between those is H–O at 1.56 Å. That joins two of one kind of part, and not parts of different kinds. Between atoms other than H it is O–O at 2.58 Å.", "The relaxed crystal is itself among the listed phases, one from the Materials Project, and the Materials Project or the COD lists a sample in its space group.", "No moments survive from a start with parallel spins.", "The band gap is direct, at a point near k = (0, 0.42, 0). The valence bands are as high at the zone-boundary point k = (0, 0.5, 0.5), to within 0.01 eV. Here k is in the reciprocal axes of the conventional cell."]}, "run_times": {"relaxation_and_ground_state": ["The learned potential PET-MAD, first guess at the structure, which DFT may not use (64 atoms): 49 s on 4 vCPUs (AMD EPYC).", "r²SCAN+rVV10 single point, 2 runs (64 atoms, 18 k-points, spin-polarised): 8 to 9 s each on 16 vCPUs (AMD EPYC).", "r²SCAN+rVV10 relaxation, 4 runs (64 atoms): from 10 s (12 k-points, 8 steps) to 71 s (18 k-points, 13 steps) on 16 vCPUs, summing to 1.8 min.", "r²SCAN+rVV10 single point with band energies, 2 runs (64 atoms, 24 k-points): 15 s (bands at 55 k-points) and 18 s (bands at 31 k-points) on 16 vCPUs.", "Together these used 45 vCPU-minutes."]}}